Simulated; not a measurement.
{"formula": "Sc2AsSe", "space_group": "R-3m", "property": "Bader charges", "method": {"name": "r²SCAN, with Bader's analysis of the density", "program": "our DFT code", "known_error": "In our tests on over 100 crystals, our DFT code's and VASP's mean charges of an element differed by 0.01 e in the median, and by about 0.3 e at most, in perchlorates, where our DFT code's match a calculation with all the electrons."}, "notes": ["A Bader charge is not an oxidation state: in a salt it's usually smaller, and in an alloy it also counts how the atoms share the space.", "Our own script averages the atoms' charges, and gives any maximum of the density on a bond between two like atoms of a non-metal or metalloid to those atoms.", "Electrons between the atoms, as in an electride, count as an atom's unless the density has a maximum there."], "values": {"mean_charges_e": {"Sc": 1.64, "As": -1.83, "Se": -1.46}, "mean_basin_volumes_Å3": {"Sc": 11.3, "As": 29.7, "Se": 29.8}}, "structure": {"cell": {"a": 3.862, "c": 19.055}, "sites": [["Sc", "6c", 0, 0, 0.2548], ["As", "3a", 0, 0, 0], ["Se", "3b", 0, 0, 0.5]], "relaxed_in": "r²SCAN", "starting_structure": "a calculated one from the Alexandria database"}, "ground_state": {"method": "r²SCAN", "program": "our DFT code", "energy_above_hull_meV_per_atom": 6, "magnetic_order": "none"}, "notes_on_the_results": {"notes": ["The remaining notes are on the crystal's structure and ground state.", "The crystal lies 6 meV per atom above another structure of this formula, one from Alexandria in space group P6_3/mmc."]}, "run_times": {"this_property": ["Our DFT code, r²SCAN single point with Bader charges (4 atoms, 2,916 k-points): 19 s on 4 vCPUs (AMD EPYC)."]}}